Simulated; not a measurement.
{"formula": "YRh3Sn2", "space_group": "P6mm", "property": "Bader charges", "method": {"name": "r²SCAN, with Bader's analysis of the density", "program": "our DFT code", "known_error": "In our tests on over 100 crystals, our DFT code's and VASP's mean charges of an element differed by 0.01 e in the median, and by about 0.3 e at most, in perchlorates, where our DFT code's match a calculation with all the electrons."}, "notes": ["A Bader charge is not an oxidation state: in a salt it's usually smaller, and in an alloy it also counts how the atoms share the space.", "Our own script averages the atoms' charges, and gives any maximum of the density on a bond between two like atoms of a non-metal or metalloid to those atoms.", "Electrons between the atoms, as in an electride, count as an atom's unless the density has a maximum there.", "The values leave out spin–orbit coupling."], "values": {"mean_charges_e": {"Y": 1.76, "Rh": -0.87, "Sn": 0.42}, "mean_basin_volumes_Å3": {"Y": 17.1, "Rh": 20.3, "Sn": 19.9}}, "structure": {"cell": {"a": 5.682, "c": 4.216}, "sites": [["Y", "1a", 0, 0, 0], ["Rh", "3c", 0.5, 0, 0.1962], ["Sn", "2b", "1/3", "2/3", 0.692]], "relaxed_in": "r²SCAN", "starting_structure": "a calculated one, made by putting other elements into a structure from the Materials Project or the Crystallography Open Database and relaxing it with the learned potential PET-OMat"}, "ground_state": {"method": "r²SCAN", "program": "our DFT code", "energy_above_hull_meV_per_atom": 3, "magnetic_order": "none"}, "run_times": {"this_property": ["Our DFT code, r²SCAN single point with Bader charges (6 atoms, 972 k-points): 25 s on 4 vCPUs (AMD EPYC)."]}}